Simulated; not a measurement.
{"formula": "K2CoNpO6", "space_group": "I4/mmm", "property": "Bader charges", "method": {"name": "r²SCAN+U (U = 2.3 eV on Co and 1 eV on Np), with Bader's analysis of the density", "program": "our DFT code", "known_error": "In our tests on over 100 crystals, our DFT code's and VASP's mean charges of an element differed by 0.01 e in the median, and by about 0.3 e at most, in perchlorates, where our DFT code's match a calculation with all the electrons."}, "notes": ["Sites are numbered by element in the order of the structure's list, and are given only where an element's atoms differ by 0.05 e or more.", "A Bader charge is not an oxidation state: in a salt it's usually smaller, and in an alloy it also counts how the atoms share the space.", "Our own script averages the atoms' charges, and gives any maximum of the density on a bond between two like atoms of a non-metal or metalloid to those atoms.", "The values leave out spin–orbit coupling.", "The remaining notes are on the crystal's structure and ground state.", "The ground state's moments on neptunium are the spins alone, without the orbital moments that spin–orbit coupling brings. The real moments on neptunium, and their order, may be quite different, or they may vanish.", "In our tests on oxides, the gap in r²SCAN with a U missed measured ones by 0.5 eV on average, and was about as often too wide as too narrow.", "r²SCAN+U can choose the wrong magnetic order, or give one to a crystal that really has none."], "structure": {"cell": {"a": 5.584, "c": 9.385}, "sites": [["K", "4d", 0, 0.5, 0.25], ["Co", "2a", 0, 0, 0], ["Np", "2b", 0, 0, 0.5], ["O", "4e", 0, 0, 0.303], ["O", "8h", 0.2251, 0.2251, 0]], "relaxed_in": "r²SCAN+U (U = 2.3 eV on Co and 1 eV on Np)", "starting_structure": "a calculated one from the Alexandria database"}, "values": {"mean_charges_e": {"K": 0.87, "Co": 1.68, "Np": 2.83, "O": -1.04}, "charges_of_unlike_sites_e": {"O1": -1.01, "O2": -1.06}, "mean_basin_volumes_Å3": {"K": 18.1, "Co": 9.2, "Np": 13.9, "O": 14.5}}, "ground_state": {"method": "r²SCAN+U", "program": "our DFT code", "energy_above_hull_meV_per_atom": 117, "magnetic_order": "antiferromagnetic"}, "run_times": {"this_property": ["Our DFT code, r²SCAN+U single point with Bader charges (20 atoms, 128 k-points, spin-polarised): 53 s on 16 vCPUs (Intel Xeon)."]}}